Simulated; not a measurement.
{"formula": "Pd6CuIn", "space_group": "P4/mmm", "property": "optical response and colour of a metal", "method": {"name": "r²SCAN", "program": "dft", "known_error": "In our tests on 21 metals, its reflectance near 633 nm missed the measured one by 4 percentage points in the median, but by 19 to 28 in copper, TiN and AuAl₂, and in an earlier test by 38 in VN."}, "notes": ["The spectrum is that of independent particles, without local fields or spin–orbit coupling. The free electrons' damping isn't calculated, but taken as 0.1 eV. The transitions between bands are smeared by 0.1 eV, and their lifetimes, which would smooth peaks and dips, are left out.", "A reflectance is a flat surface's at normal incidence, and the colour is that of its mirror reflection in daylight. They and ε are means over polarisations. The film is free-standing and has that mean ε, and the sunlight is AM1.5G. The sphere is far smaller than the wavelength, and a value for a range is a mean over photon energy.", "The lowest plasmon is taken as the first energy at which ε₁ rises through zero with an ε₂ under 2, or under 5 if that zero is sharp."], "structure": {"cell": {"a": 3.943, "c": 7.747}, "sites": [["Pd", "1a", 0, 0, 0], ["Pd", "1b", 0, 0, 0.5], ["Pd", "4i", 0, 0.5, 0.2401], ["Cu", "1c", 0.5, 0.5, 0], ["In", "1d", 0.5, 0.5, 0.5]], "relaxed_in": "r²SCAN", "starting_structure": "a calculated one from the Alexandria database"}, "values": {"unscreened_plasma_energy_of_free_electrons_eV": 5.41, "polarisation_of_plasmon_and_onset": "none, as they are those of the mean ε", "lowest_plasmon_eV": null, "interband_onset_eV": null, "reflectance_percent": {"450 nm": 58, "550 nm": 64, "633 nm": 65, "650 nm": 65}, "permittivity_at_633_nm": {"ε1": -10, "ε2": 19}, "interband_ε2": {"0.5 eV": 83, "0.75 eV": 47, "1 eV": 29, "1.25 eV": 24, "1.5 eV": 21, "2 eV": 18, "3 eV": 9.2, "5 eV": 6.4}, "plasmonic_quality_−ε1/ε2_at_633_nm": 0.56, "colour_CIELAB": {"L*": 84, "a*": -1, "b*": 5, "C*": 5}, "sunlight_absorbed_by_an_opaque_piece_percent": 31, "daylight_through_a_10_nm_film_percent": 26, "width_of_hyperbolic_range_eV": 0.0, "absorption_of_a_small_sphere_in_water_um2_per_um3": {"400 to 700 nm": 20, "700 to 1350 nm": 4.6}, "mean_interband_ε2_from_800_to_2500_nm": 37}, "ground_state": {"method": "r²SCAN", "program": "dft", "energy_above_hull_meV_per_atom": 33, "magnetic_order": "none"}, "notes_on_the_results": {"notes": ["The free electrons' plasma energy is 5.41 eV (5.4 across c and 5.5 along c). The mean ε₁ first rises through zero at 6.97 eV, but with an ε₂ of 3.0 that is too damped to count as a plasmon. With such a loss a zero counts only if its width is under a fifth of its energy, and this one's width is more than that energy. The mean ε has no plasmon up to 24 eV.", "Up to 8 eV, the mean ε₂ of the transitions between bands has a local peak of 7.2 at 4.8 eV. It is already over 1 at 0.3 eV, the lowest energy that is looked at, so no onset is given.", "At 633 nm, depending on the polarisation, it reflects 64% across c and 68% along c, a contrast of 5 points by the unrounded values.", "Between 0.5 and 5 eV, a small sphere of it in water absorbs with its most prominent peak at 4.20 eV, where its cross-section for each volume is 72 μm² per μm³ and ε is −2.0 + 5.8i for the polarisation that absorbs most. The sphere's plasmon needs ε₁ near −3.5 and a small ε₂.", "From 6.93 eV to 7.00 eV, ε₁ is negative for one polarisation and positive for another. But to count as hyperbolic it has to be larger in size than ε₂ in both, and no such range is 0.05 eV wide. Within that stretch it comes nearest at 6.98 eV, where ε is 0.02 + 3.1i across c and −0.02 + 2.9i along c."]}, "run_times": {"this_property": ["r²SCAN single point with independent-particle optics (8 atoms, 486 k-points, 140 bands, k·p interpolation between the k-points): 1.8 min on 4 vCPUs (AMD EPYC)."]}}